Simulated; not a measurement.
{"title": "H* + H* → H₂(g), at two bonded surface atoms (Ga–H and P–H) on GaP(110)", "sort": "recombinative desorption", "process": "epitaxy on GaP from the vapour, or its doping, pretreatment or contamination", "equation": "H* + H* → H₂(g)", "surface": "GaP(110): unreconstructed, and the face of cleavage rather than the usual one of growth. It is clean but for the reacting site. The site is two bonded surface atoms (Ga and P), which each bear H. In the equation, * marks a group on the surface.", "series": [{"series": "recombinative desorption, as the crystal changes (reaction: H* + H* → H₂(g); face: (110); cover of the other sites: none; site: two bonded surface atoms)", "what_changes": "the crystal", "here": "GaP, at two bonded surface atoms (Ga–H and P–H)"}, {"series": "recombinative desorption, as the face changes (reaction: H* + H* → H₂(g); crystal: GaP; cover of the other sites: none)", "what_changes": "the face", "here": "(110), at two bonded surface atoms (Ga–H and P–H)"}, {"series": "recombinative desorption, as the reaction changes (crystal: GaP; face: (110); cover of the other sites: none; site: two bonded surface atoms)", "what_changes": "the reaction", "here": "H* + H* → H₂(g), at two bonded surface atoms (Ga–H and P–H)"}, {"series": "recombinative desorption, as the site changes (reaction: H* + H* → H₂(g); crystal: GaP; face: (110); cover of the other sites: none)", "what_changes": "the site", "here": "at two bonded surface atoms (Ga–H and P–H)"}], "method": {"slab": "The slab has 5 atomic layers, and was built at the bulk's r²SCAN+rVV10 lattice constants. Its lowest layer is held, as is the underside's ending of H. The top's reconstruction and cover were chosen, and weren't tested against others. For this record DFT relaxed all but the 24 held atoms of the slab's 74 (Ga₃₀P₃₀H₁₄), in a periodic cell of 11.53 by 10.87 Å at 90° (1.25 nm²) that is 22.5 Å high. Any DFT that went into making the slab beforehand, as for its lattice constants, was done in our DFT code, another plane-wave PAW code.", "dft": "Plane-wave PAW DFT in VASP 6.6.1, with a cutoff of 500 eV, a 2×2 mesh of k-points shifted from Γ by 0.5 and 0.5 of a step, Gaussian smearing of 0.02 eV and a dipole correction. Each gas is one molecule in a box, at the same cutoff. The PAW datasets are VASP's Ga_d, H_GW and P_h, whose projectors are applied in real space on slabs. Structures were converged on r²SCAN+rVV10's own forces, to 0.03 eV/Å unless a doubt says otherwise, by our optimiser, in which a learned potential only chooses the next point. Each energy is then a single point from a fresh start, with its total moment held at a whole number. Where a closed shell on a slab had orbitals that polarise easily, or a narrow gap, a start with opposed moments was tried too, and a triplet if that won, if the gap was narrow or, in r²SCAN+rVV10, if one atom had filled and empty levels close together. A molecule with a small gap was tried at other total moments. Other methods began from r²SCAN+rVV10's moments, and on a slab kept an open shell's total. The lowest state is given, and that search can miss a lower one. The values in HSE06-D3(BJ), rev-vdW-DF2 and RPBE are such single points on r²SCAN+rVV10's structures, and not those methods' own minima or saddles. RPBE has no dispersion term, so can put a state that dispersion binds, as it does a large adsorbed molecule, far too high. Short launches in RPBE start each run, seed its spins, and print the charges of r²SCAN+rVV10's orbitals, which they then hold still. Their energies and forces, of which VASP can warn, aren't used.", "search": "Paths were searched with the potential PET-MAD (PET-MAD-S 1.6, learned from r²SCAN without spin), with D3(BJ) added. From 1 choice of reacting atoms it relaxed 95 poses with the bonds half made, tried to climb from 1 of them to saddles, and drove the bonds from 10 other starts, and found 11 paths, repeats included. One of the lowest paths was then tried in DFT. Each saddle has a negative curvature in DFT, and was followed down on both sides. A lower path, or another reaction altogether, may exist.", "zero_point_terms": "They are harmonic, from the vibrations of 8 atoms at and around the reacting bonds, with all the others held. Each is for r²SCAN+rVV10's own states, and needn't suit a method whose value is between others. DFT's are from central differences of 0.03 Å, which soften the turning of an X–H, so that a free H₂'s or HF's reads up to about 200i cm⁻¹. "}, "known_errors": ["This sort of step missed our check against measurements. Against 6 measured barriers to the desorption of H₂ from Si, Ge and diamond, and of HCl and HBr from Ge, with zero-point terms added and the lowest of our mechanisms for each, r²SCAN+rVV10 was off by 0.33 eV on average (15% of their mean size), and too high in 4. On the same structures the error was 0.34 eV (15%) in HSE06-D3(BJ), 0.43 eV (19%) in rev-vdW-DF2, 0.49 eV (21%) in RPBE. Of 8 differences over 0.3 eV between those cases, r²SCAN+rVV10 had the right sign in 8, and was off by 0.63 eV (39%) on average. Most of the references rest on desorption peaks with an assumed prefactor, and are uncertain by about 15%. The largest misses, on diamond, are each for one mechanism. These checks, and any counts of repeated searches, are from calculations in our DFT code, another code. On our DFT code's structures for 81 cases, VASP's barriers and energies differed from that code's by a mean 0.016 eV in r²SCAN+rVV10 (1.4% of their mean size), by 0.009 eV or less in HSE06-D3(BJ) and RPBE (under 1%), and by 0.031 eV in rev-vdW-DF2 (3%). In the 38 quickest of 64 cases that were repeated whole, r²SCAN+rVV10's values differed by a median 0.013 eV (1%). But three of those searches ended with another path or site, and had values up to fourfold, or 1.5 eV, apart.", "In 94 random steps of this kind, a second search with two to four times the tries found a path more than 0.1 eV lower, or one with no barrier, in 6, where barriers averaged 1.0 eV. Six slower ones hadn't ended, and neither search can find a mechanism that wasn't among its routes.", "In our DFT code, a finer k-mesh moved barriers and reaction energies by under 0.01 eV on average (under 1%), and by 0.17 eV at most.", "Energies are electronic ones, extrapolated to no smearing, with no zero-point, thermal or entropy terms and no spin–orbit coupling. They hold for this slab and coverage, and the slab's size wasn't varied for this case."], "doubts": ["Some of these results are doubtful; see the notes after them."], "reacting_bonds": {"site_and_mechanism": "the two groups join and leave", "bonds_to_form": ["H73–H74"], "bonds_to_break": ["Ga5–H73", "P2–H74"]}, "outcome": "One saddle was found on the path.", "values": [{"quantity": "barrier", "definition": "The energy of the saddle less that of the surface before the step. The path itself starts 0.74 eV above the latter, and no barrier between those two was calculated.", "eV": {"r²SCAN+rVV10": 1.69, "HSE06-D3(BJ)": 1.76, "rev-vdW-DF2": 1.62, "RPBE": 1.62}, "agreement": "The slab's 3 methods with dispersion span 0.14 eV, or 8% of r²SCAN+rVV10's value.", "zero_point_term_to_add_eV": {"r²SCAN+rVV10": -0.1}}, {"quantity": "reverse barrier", "definition": "The energy of the saddle less that of the path's end.", "eV": {"r²SCAN+rVV10": 1.29, "HSE06-D3(BJ)": 1.34, "rev-vdW-DF2": 1.32, "RPBE": 1.38}, "agreement": "The slab's 3 methods with dispersion span 0.05 eV, or 4% of r²SCAN+rVV10's value.", "zero_point_term_to_add_eV": {"r²SCAN+rVV10": 0.01}}, {"quantity": "reaction energy", "definition": "The energy of the products apart less that of the surface before the step. It's negative where the step releases energy. The surface after is the lowest of 2 relaxed forms.", "eV": {"r²SCAN+rVV10": 0.49, "HSE06-D3(BJ)": 0.54, "rev-vdW-DF2": 0.38, "RPBE": 0.18}, "agreement": "The slab's 3 methods with dispersion agree on the sign, and span 0.16 eV, or 33% of r²SCAN+rVV10's value. RPBE, without dispersion, has the same sign as r²SCAN+rVV10.", "zero_point_term_to_add_eV": {"r²SCAN+rVV10": -0.14}}, {"quantity": "reaction energy before anything leaves", "definition": "The energy of the path's end less that of the surface before the step.", "eV": {"r²SCAN+rVV10": 0.4, "HSE06-D3(BJ)": 0.42, "rev-vdW-DF2": 0.31, "RPBE": 0.24}, "agreement": "The slab's 3 methods with dispersion agree on the sign, and span 0.11 eV, or 27% of r²SCAN+rVV10's value. RPBE, without dispersion, has the same sign as r²SCAN+rVV10.", "zero_point_term_to_add_eV": {"r²SCAN+rVV10": -0.11}}, {"quantity": "desorption energy of what leaves", "definition": "The energy of the products apart less that of the path's end. It includes the surface's relaxation afterwards, and no barrier to it was searched for.", "eV": {"r²SCAN+rVV10": 0.09, "HSE06-D3(BJ)": 0.12, "rev-vdW-DF2": 0.07, "RPBE": -0.06}, "agreement": "The slab's 3 methods with dispersion agree on the sign, and span 0.05 eV. RPBE, without dispersion, has the opposite sign to r²SCAN+rVV10.", "zero_point_term_to_add_eV": {"r²SCAN+rVV10": -0.04}}], "rate_constants": {"about": "log₁₀ of rates in s⁻¹ over one saddle at one site, by harmonic transition-state theory. Each takes its method's energies, and r²SCAN+rVV10's quantum vibrations of the atoms that the zero-point terms cover, with those under 50 cm⁻¹ raised to that. The spread is that of the methods with dispersion. It isn't the whole error, since tunnelling, other paths, anharmonic motion and the other atoms' entropy are left out. None is given where a barrier is too low for the theory, or from a molecule that the method binds by under 3kT. They haven't been checked against measurements, and aren't rates of growth or etching.", "tables": [{"of": "From the surface before the step over the saddle.", "rates": [{"celsius": 400, "log10_per_second": {"r²SCAN+rVV10": 1.1, "HSE06-D3(BJ)": 0.6, "rev-vdW-DF2": 1.6, "RPBE": 1.6}, "spread_in_decades": 1.0}, {"celsius": 550, "log10_per_second": {"r²SCAN+rVV10": 3.3, "HSE06-D3(BJ)": 2.9, "rev-vdW-DF2": 3.7, "RPBE": 3.7}, "spread_in_decades": 0.8}, {"celsius": 700, "log10_per_second": {"r²SCAN+rVV10": 4.9, "HSE06-D3(BJ)": 4.5, "rev-vdW-DF2": 5.2, "RPBE": 5.2}, "spread_in_decades": 0.7}]}]}, "notes": ["HSE06-D3(BJ)'s exact exchange is on VASP's coarser grid (PRECFOCK = Fast). "], "states": {"about": "All of these are r²SCAN+rVV10's, unless a key names another method. An atom's number is its place in the cell, and a bonded neighbour is any atom within about 1.3 times the sum of the covalent radii, which at a saddle can be a mere contact. Energies count from the surface before the step, with any arriving gas far away. An imaginary wavenumber is from DFT's curvature along a direction that the optimiser's model gave, so its size is roughly a lower limit. Stiff vibrations are the harmonic ones above 1300 cm⁻¹, of the atoms around the reacting bonds alone. A slab's gap and edges are those of the whole thin slab at its k-points, surface states and underside included, so they aren't the material's own. Those points omit Γ, so they can overstate even the slab's gap, and serve only to compare states. Where a molecule has no bound empty level, its LUMO is a state of its box. The dipole is the whole cell's, and is positive where its positive end is on top. Bader's charges are from VASP's smooth valence density, in basins that critic2 found, and in tests lay up to 0.23 e from those of our DFT code (about 6% of Si's, and 10% of H's). ", "in_order": [{"state": "the surface before the step", "is": "a minimum", "energy_eV": 0.0, "lengths_Å": {"H73–H74": 3.73, "Ga5–H73": 1.55, "P2–H74": 1.42}, "stiff_vibrations_per_cm": [1960, 2395], "bonded_neighbours_Å": {"P2": "H74 1.42, Ga4 2.33, Ga14 2.37, Ga5 2.44", "Ga5": "H73 1.55, P3 2.35, P17 2.37, P2 2.44", "H73": "Ga5 1.55", "H74": "P2 1.42"}, "bader_charges_e": {"P2": -0.15, "Ga5": 0.92, "H73": -0.33, "H74": -0.42}, "gap_eV": {"r²SCAN+rVV10": 1.93, "HSE06-D3(BJ)": 2.4}, "band_edges_from_the_vacuum_eV": {"r²SCAN+rVV10": {"highest_filled": -5.72, "lowest_empty": -3.8}, "HSE06-D3(BJ)": {"highest_filled": -5.97, "lowest_empty": -3.56}}, "dipole_e_Å": -0.19}, {"state": "the path's start", "is": "a minimum", "energy_eV": 0.74, "lengths_Å": {"H73–H74": 3.35, "Ga5–H73": 1.55, "P2–H74": 1.42}}, {"state": "the saddle", "is": "a saddle", "energy_eV": 1.69, "lengths_Å": {"H73–H74": 1.16, "Ga5–H73": 1.68, "P2–H74": 1.72}, "angles_deg": {"Ga5–H73–H74": 74, "P2–H74–H73": 165}, "imaginary_wavenumber_per_cm": 1159, "stiff_vibrations_per_cm": [1386, 1632], "bonded_neighbours_Å": {"P2": "H74 1.72, Ga4 2.31, Ga14 2.37, Ga5 2.66", "Ga5": "H73 1.68, H74 1.76, P3 2.29, P17 2.30, P2 2.66", "H73": "Ga5 1.68", "H74": "P2 1.72, Ga5 1.76"}, "bader_charges_e": {"P2": -0.71, "Ga5": 0.88, "H73": -0.28, "H74": 0.04}, "gap_eV": {"r²SCAN+rVV10": 1.97, "HSE06-D3(BJ)": 2.44}, "dipole_e_Å": -0.24}, {"state": "the path's end", "is": "a minimum", "energy_eV": 0.4, "lengths_Å": {"H73–H74": 0.75, "Ga5–H73": 2.7, "P2–H74": 3.46}, "stiff_vibrations_per_cm": [4258], "bonded_neighbours_Å": {"P2": "Ga4 2.31, Ga5 2.32, Ga14 2.37", "Ga5": "P3 2.32, P2 2.32, P17 2.32", "H73": "H74 0.75", "H74": "H73 0.75"}, "bader_charges_e": {"P2": -0.77, "Ga5": 0.82, "H73": 0.04, "H74": -0.04}, "gap_eV": {"r²SCAN+rVV10": 1.89, "HSE06-D3(BJ)": 2.36}, "dipole_e_Å": -0.19}, {"state": "the surface after the step", "is": "a minimum", "bonded_neighbours_Å": {"P2": "Ga5 2.31, Ga4 2.31, Ga14 2.37", "Ga5": "P2 2.31, P3 2.31, P17 2.32"}, "bader_charges_e": {"P2": -0.77, "Ga5": 0.8}, "gap_eV": {"r²SCAN+rVV10": 1.87, "HSE06-D3(BJ)": 2.34}, "band_edges_from_the_vacuum_eV": {"r²SCAN+rVV10": {"highest_filled": -5.8, "lowest_empty": -3.93}, "HSE06-D3(BJ)": {"highest_filled": -6.04, "lowest_empty": -3.7}}, "dipole_e_Å": -0.25}, {"state": "the leaving gas", "is": "a molecule of H₂", "lengths_Å": {"H73–H74": 0.74}, "stiff_vibrations_per_cm": [4373], "bonded_neighbours_Å": {"H73": "H74 0.74", "H74": "H73 0.74"}, "bader_charges_e": {"H73": 0.03, "H74": -0.03}, "homo_lumo_gap_eV": {"r²SCAN+rVV10": 10.86, "HSE06-D3(BJ)": 11.46}}]}, "structures": {"about": "Positions in Å of the reacting groups and the atoms that hold them, with the vacuum along +z. The slab is periodic in its plane, so two bonded atoms may be printed a cell apart. The minima and saddles are r²SCAN+rVV10's.", "the path's start": "P2 3.87 1.43 14.83; P3 7.69 1.12 15.19; Ga4 1.73 2.33 14.56; Ga5 6.06 2.77 15.10; Ga14 3.84 -0.11 13.02; P17 5.82 4.01 13.07; H73 5.79 3.65 16.35; H74 4.10 2.35 13.77", "the saddle": "P2 3.78 1.10 15.19; P3 7.71 1.09 15.18; Ga4 1.88 2.25 14.56; Ga5 5.98 2.53 14.73; Ga14 3.88 -0.02 13.10; P17 5.76 4.02 13.00; H73 5.40 3.26 16.13; H74 4.61 2.46 15.83", "the path's end": "P2 3.85 1.14 15.17; P3 7.70 1.14 15.16; Ga4 1.93 2.27 14.55; Ga5 5.78 2.29 14.59; Ga14 3.85 -0.05 13.12; P17 5.77 4.02 13.04; H73 6.11 4.08 16.59; H74 5.57 3.63 16.85"}, "notes_on_the_results": {"doubts": ["The path's start lies 0.74 eV above the surface before the step. No path up to it was converged, so a higher saddle may lie there.", "DFT gives the path's end an imaginary vibration, of 229i cm⁻¹, so it may be no true minimum."]}, "run_times": ["relaxations with the learned potential PET-MAD and D3(BJ) (74 atoms): 23 s on 8 vCPUs (AMD EPYC).", "search for the step's paths with the learned potential PET-MAD and D3(BJ) (74 atoms): 414 s on 16 vCPUs (AMD EPYC).", "r²SCAN+rVV10 relaxation in VASP, with the learned potential PET-MAD choosing the steps, 3 runs (72 to 74 atoms): 497 to 897 s each on 32 vCPUs (AMD EPYC).", "r²SCAN+rVV10 single point in VASP, after a rough start in RPBE, 7 runs (72 to 74 atoms): 288 to 1,643 s each on 32 vCPUs (AMD EPYC, Intel Xeon).", "r²SCAN+rVV10 search for saddles and their ends in VASP, with the learned potential PET-MAD choosing the steps (74 atoms): 4,714 s on 32 vCPUs (AMD EPYC).", "r²SCAN+rVV10 relaxation of a molecule in VASP, with the learned potential PET-MAD choosing the steps (2 atoms): 55 s on 8 vCPUs (AMD EPYC).", "r²SCAN+rVV10 single point of a molecule in VASP, after a rough start in RPBE (2 atoms): 102 s on 8 vCPUs (AMD EPYC).", "rev-vdW-DF2 single point of a molecule in VASP, after a rough start in RPBE (2 atoms): 39 s on 8 vCPUs (Intel Xeon).", "RPBE single point of a molecule in VASP, after a rough start in RPBE (2 atoms): 13 s on 8 vCPUs (Intel Xeon).", "HSE06-D3(BJ) single point of a molecule in VASP, after a rough start in RPBE (2 atoms): 17 s on 8 vCPUs (Intel Xeon).", "rev-vdW-DF2 single point in VASP, after a rough start in RPBE, 4 runs (72 to 74 atoms): 237 to 434 s each on 16 vCPUs (AMD EPYC, Intel Xeon).", "RPBE single point in VASP, after a rough start in RPBE, 4 runs (72 to 74 atoms): 216 to 330 s each on 16 vCPUs (AMD EPYC, Intel Xeon).", "HSE06-D3(BJ) single point in VASP, after a rough start in RPBE, 4 runs (72 to 74 atoms): 1,229 to 2,701 s each on 32 vCPUs (AMD EPYC).", "r²SCAN+rVV10 force constants by finite differences in VASP, 4 runs (72 to 74 atoms): 4,417 to 12,222 s each on 32 vCPUs (AMD EPYC, Intel Xeon).", "r²SCAN+rVV10 force constants by finite differences in VASP (2 atoms): 286 s on 8 vCPUs (AMD EPYC)."]}